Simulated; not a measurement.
{"formula": "CsDyMnBr6", "space_group": "P312", "property": "magnetic ground state among collinear orders", "method": {"name": "r²SCAN+U+rVV10 (U = 1.7 eV on Mn)", "program": "our DFT code", "known_error": "On oxides and halides with a U in our tests, it told rightly whether a magnet has a net moment or is an antiferromagnet in 158 of 184, missed measured ordered moments by 0.3 μB on average, and gave an order to 10 of 11 that really have none. Its competing phases and elements may have used any of our builds. Put on one zero, their energies agreed within 0.13 meV per atom in nine of ten, but about one magnetic run in fifty ended in another state."}, "notes": ["The moments are spins alone, and a site's is that within a sphere whose radius is about 0.4 of its atom's shortest bond.", "Dy is calculated as trivalent, with its 4f electrons held in the core, so their moment and levels are left out. Its PAW file is pslibrary's, regenerated with an added f projector that was set by agreement with VASP.", "In our tests on five chlorides and bromides, the gap in r²SCAN with a U was up to 1.5 eV too narrow."], "caution": "Some of these results are doubtful; see the notes after them.", "values": {"magnetic_order_without_4f_moments": "ferromagnetic", "kind_of_order_is_decided_in_this_method": false, "net_moment_without_4f_moments_μB_per_formula_unit": 5.0, "magnetisation_without_4f_moments_T": 0.17, "site_moments_without_4f_moments_μB": {"Mn": 4.57}, "list_of_orders": [{"order": "spins opposed in 2/3 of the Mn–Mn pairs at 7.05 Å and all at 8.05 Å", "energy_meV_per_magnetic_atom": -0.2}, {"order": "spins opposed in 2/3 of the Mn–Mn pairs at 7.05 Å and none at 8.05 Å", "energy_meV_per_magnetic_atom": -0.2}, {"order": "spins opposed in none of the Mn–Mn pairs at 7.05 Å and all at 8.05 Å", "energy_meV_per_magnetic_atom": 0.0}, {"order": "parallel spins", "energy_meV_per_magnetic_atom": 0}]}, "structure": {"cell": {"a": 7.052, "c": 8.054}, "sites": [["Cs", "1a", 0, 0, 0], ["Dy", "1d", "1/3", "2/3", 0.5], ["Mn", "1f", "2/3", "1/3", 0.5], ["Br", "6l", 0.3729, 0.0096, 0.303]], "relaxed_in": "r²SCAN+U+rVV10 (U = 1.7 eV on Mn)", "starting_structure": "a calculated one from the Alexandria database"}, "ground_state": {"method": "r²SCAN+U+rVV10", "program": "our DFT code", "energy_above_hull_meV_per_atom": 45}, "notes_on_the_results": {"notes": ["By their coarse meshes of k-points, the list's energies can be several meV off.", "The magnetic order is undecided, since the lowest states are too close to rank with confidence. One of them has opposed spins and no net moment, and the values are for another. The spins lie 7.1 Å or more apart and hardly couple, so they would be paramagnetic at all but the lowest temperatures.", "No state is clearly lower than this one, of those found from four collinear starts. The list's distances and energies, per Mn, are from rougher runs with fewer k-points, on the structure relaxed from parallel spins. With the full k-points, and relaxed only where that promised a gain, the best other state lies 0.2 meV per Mn lower. That is so slight that parallel spins are shown by convention. The gap depends on the order: in r²SCAN+U+rVV10 and on the same k-points, another state, with opposed spins and no net moment, has a gap that is 0.14 eV wider."]}}